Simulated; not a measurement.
{"formula": "CsK2Sc(PO4)2", "space_group": "P-3m1", "property": "lattice thermal conductivity", "of": {"temperature_K": 600}, "method": {"name": "the phonons' Boltzmann equation with three-phonon, four-phonon and isotope scattering, and wave-like tunnelling between branches, on forces from r²SCAN", "program": "The DFT code, phono3py 4.13 and FourPhonon 1.3, with our own scripts for the force constants", "known_error": "In our tests near 300 K, some in PBEsol, crystals that were too anharmonic for this method or had imaginary modes came out at 0.3 to 4 times the measured value."}, "notes": ["An element's sites are numbered in the order in which the structure lists them.", "Wavevectors q are in the reciprocal axes of the conventional cell.", "The remaining notes are on the crystal's structure and ground state.", "The gap in r²SCAN is typically 20 to 30% too narrow, by our tests."], "caution": "Some of these results are doubtful; see the notes after them.", "structure": {"cell": {"a": 5.507, "c": 7.863}, "sites": [["Cs", "1a", 0, 0, 0], ["K", "2d", "1/3", "2/3", 0.2563], ["Sc", "1b", 0, 0, 0.5], ["P", "2d", "1/3", "2/3", 0.7201], ["O", "2d", "1/3", "2/3", 0.9125], ["O", "6i", 0.1807, 0.8193, 0.6519]], "relaxed_in": "r²SCAN", "starting_structure": "a measured one from the Crystallography Open Database"}, "values": {"conductivity_W_per_m_K": null}, "ground_state": {"method": "r²SCAN", "program": "dft", "energy_above_hull_meV_per_atom": 0, "magnetic_order": "none"}, "notes_on_the_results": {"notes": ["The conductivity isn't settled, since the calculation gives its phonons a mean width of 16.6% of their frequencies, counting none as over 100%, which is too wide for the method, whose limit is 8%. That width may be the method's error, since the crystal has stiff bonds, with phonons up to 1167 cm⁻¹, and where such bonds swing, as in a molecular ion, this method can overstate four-phonon scattering. Without four-phonon scattering, whose calculated rates are unsure once they are so high, the mean width would be 5.9%. The fitted force constants give no imaginary phonon.", "The solution itself came to 0.96 W/(m K), as a mean over directions. That and the figures below may be far off, and count as no values. In our tests, crystals that were too anharmonic mostly came out at 0.4 to 0.9 times their measured conductivities, but CuI at 4 times. The force constants were fitted to the forces in 86 randomly displaced supercells, with Born charges found by perturbation theory with r²SCAN.", "By direction, the solution came to 1.08 W/(m K) in the plane of a and b, and 0.72 along c.", "The heat capacity is 2.50 MJ/(m³ K). In displacements as large as classical thermal motion's, the cubic forces are 20% of the harmonic ones. The strongest bonds set that figure, which says little of a loosely held atom. Over all the modes, most of which carry little heat, the phonons' widths are on average 16.6% of their frequencies, and would be 5.9% without four-phonon scattering. Four-phonon collisions make 39% of the scattering of those that carry the heat.", "Half of the heat is carried by phonons below 108 cm⁻¹, and nine tenths below 405, in a spectrum that reaches 1167 and whose widest gap runs from 600 to 963. Half is carried by free paths of over 1.0 nm, in modes that hold 2.2% of the heat capacity. Half is carried by phonons that are faster than 2.9 km/s, and half by those that live longer than 0.40 ps. These medians follow whichever modes still carry the heat, so more scattering can raise them.", "By frequency, in steps of 100 cm⁻¹ from zero, the shares of the heat are 49, 16, 10, 14, 2 and 4%, with 4% above 600. By branch, counted from the lowest at each wavevector, the first 6 carry 15, 20, 7, 2, 1 and 2%, and the other 36 together 53%.", "These are the 8 modes with the largest shares of the heat on this mesh of 567 wavevectors, each with its number of equivalent wavevectors, its frequency, speed and lifetime, and their joint share: branch 2 at q = (1/9, 0, 0), ×6, 30 cm⁻¹, 3.5 km/s, 7.3 ps, 9.1%; branch 1 at q = (1/9, 0, 0), ×6, 26 cm⁻¹, 3.3 km/s, 4.6 ps, 5.0%; branch 3 at q = (1/9, 0, 0), ×6, 48 cm⁻¹, 4.6 km/s, 1.6 ps, 3.4%; branch 2 at q = (0, 1/9, 1/7), ×6, 32 cm⁻¹, 3.0 km/s, 4.7 ps, 3.4%; branch 1 at q = (1/9, 0, 1/7), ×6, 30 cm⁻¹, 3.1 km/s, 3.5 ps, 2.8%; branch 2 at q = (1/9, 0, 1/7), ×6, 38 cm⁻¹, 3.3 km/s, 3.0 ps, 2.6%; branch 2 at q = (0, 0, 1/7), ×2, 19 cm⁻¹, 3.1 km/s, 8.4 ps, 2.2%; branch 1 at q = (0, 0, 1/7), ×2, 19 cm⁻¹, 3.1 km/s, 8.4 ps, 2.2%. The modes nearest Γ also stand for the longer waves that the mesh misses, so their shares, and those of the lowest frequencies, depend on the mesh. The four-phonon rates are sampled at random, so the lifetime and share of a mode that is scattered mostly that way can be far off.", "It would be 56% higher without four-phonon scattering, the same with one isotope of each element, and the same by relaxation times. Tunnelling between modes gives 57% of it, or 0.55 W/(m K), which is left out of the shares of the heat above. Our own correction for the longest sound waves, which phono3py's mesh samples poorly, gives 6% of the conductivity. In grains of 100 nm, whose walls scatter every phonon, it is 0.94 W/(m K), or 98% as much. That includes 0.55 W/(m K) of tunnelling, which was calculated again with the walls' scattering added to the modes' widths. Of the heat in those grains, tunnelling aside, half is carried below 120 cm⁻¹ and nine tenths below 414, and the lowest three branches carry 38%. With tunnelling, the conductivity within such a grain is 1.05 W/(m K) along a, 1.05 along b and 0.70 along c. Tunnelling isn't calculated again for the mean values without four-phonon scattering and with one isotope of each element, but is held at 0.55 W/(m K).", "By the fitted force constants, the lowest optical mode at Γ is 57 cm⁻¹, with 75% of its kinetic energy on O (67% on O2) and 19% on K; and the lowest mode of the waves that double the cell, at A, is 34 cm⁻¹, with 64% of its kinetic energy on O (55% on O2), 18% on Cs and 14% on K. Under 40 cm⁻¹ the fit can be off by tens of cm⁻¹, and can hide a weak instability. A mode can be low because its atoms are heavy, so these shares needn't show which atom is held most loosely.", "At 600 K its phonons are strongly damped. Heat then also shifts their frequencies, which is left out, and can change the value by a third or more. The widths and the four-phonon share may be too high, and the conductivity too low, since the crystal has stiff bonds, with phonons up to 1167 cm⁻¹, and where such bonds swing, as in a molecular ion, this method can overstate four-phonon scattering.", "A separate calculation of its harmonic spectrum, by frozen waves, found no imaginary mode at its own wavevectors."]}, "run_times": {"this_property": ["Drawing of randomly displaced supercells: 2 s on 4 vCPUs (AMD EPYC).", "r²SCAN single point, 66 runs: from 6 s (56 atoms, 6 k-points) to 14 s (70 atoms, 6 k-points) on 16 vCPUs (AMD EPYC), summing to 11 min.", "r²SCAN single point, 24 runs: from 14 s (42 atoms, 6 k-points) to 21 s (70 atoms, 3 k-points) on 4 vCPUs (AMD EPYC), summing to 7.2 min.", "r²SCAN DFPT permittivity and Born charges with their ground state (14 atoms, 48 k-points, further k-points of its own for the field's response): 13 s on 16 vCPUs (AMD EPYC).", "phono3py and FourPhonon, phonon Boltzmann transport with three-phonon scattering and randomly sampled four-phonon processes, after a fit of force constants to given forces (14 atoms, 567 three-phonon q-points): 3.7 min on 16 vCPUs (AMD EPYC).", "Together these used 4.3 vCPU-hours."]}}